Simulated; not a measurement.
{"formula": "MgBe2TeO6", "space_group": "C2/c", "property": "effective masses", "method": {"name": "r²SCAN without spin–orbit coupling or phonons, as the bare bands' conductivity masses, averaged over each edge's carriers at 300 K", "program": "The DFT code and BoltzTraP2 26.3.1", "known_error": "We have no test on bands as narrow as its holes', whose masses depend strongly on the functional, and whose real carriers often hop as small polarons, while in our tests the electrons' masses of 12 semiconductors were 8% off HSE06's."}, "notes": ["A carrier's mass is the harmonic mean over directions.", "The distance to the next band is the least at one k-point, among the states within 0.1 eV of the edge.", "Coordinates of k are in the reciprocal axes of the conventional cell.", "The remaining notes are on the crystal's structure and ground state.", "The gap in r²SCAN is typically 20 to 30% too narrow, by our tests."], "values": {"electron_mass_mₑ": 0.53, "electron_masses_by_direction_mₑ": {"at 9° from the normal to the bc plane": 0.47, "along b": 0.51, "at 9° from c": 0.63}, "electron_density_of_states_mass_mₑ": 0.52, "effective_density_of_conduction_states_at_300_K_per_cm3": 9.4e+18, "conduction_bottom_at": "Γ", "distance_to_the_next_conduction_band_eV": 1.08, "hole_mass_mₑ": 3.3, "hole_masses_by_direction_mₑ": {"at 8° from a": 1.8, "along b": 3.6, "at 8° from the normal to the ab plane": 11}, "hole_density_of_states_mass_mₑ": 4.5, "effective_density_of_valence_states_at_300_K_per_cm3": 2.4e+20, "valence_top_at": "zone-boundary point k = (1, 0, 0)", "distance_to_the_next_valence_band_eV": 0.17}, "structure": {"cell": {"a": 9.799, "b": 8.363, "c": 5.396, "beta": 113.57}, "sites": [["Mg", "4e", 0, 0.0981, 0.25], ["Be", "8f", 0.2034, 0.4255, 0.1578], ["Te", "4e", 0, 0.7253, 0.25], ["O", "8f", 0.1004, 0.2692, 0.1291], ["O", "8f", 0.1172, 0.0988, 0.6855], ["O", "8f", 0.1522, 0.4367, 0.8151]], "relaxed_in": "r²SCAN", "starting_structure": "a calculated one from the Alexandria database"}, "ground_state": {"method": "r²SCAN", "program": "dft", "energy_above_hull_meV_per_atom": 66, "magnetic_order": "none"}, "run_times": {"this_property": ["r²SCAN single point with band energies, 5 runs (20 atoms, 48 k-points): from 8 s (bands at 84 k-points) to 30 s (bands at 302 k-points) on 16 vCPUs (Intel Xeon), summing to 97 s.", "r²SCAN single point with band energies (20 atoms, 48 k-points, bands at 1 k-point): 10 s on 4 vCPUs (Intel Xeon).", "BoltzTraP2, band interpolation and Boltzmann transport (20 atoms, 3 bands, 528 irreducible k-points): 6 s on 4 vCPUs (Intel Xeon).", "Together these used 27 vCPU-minutes."]}}